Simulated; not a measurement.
{"formula": "TiRuGa", "space_group": "I4mm", "property": "orbital make-up of the electronic states", "method": {"name": "r²SCAN, with Löwdin's projections of the states", "program": "our DFT code", "known_error": "In our tests on 61 crystals, our DFT code and VASP agreed within 0.05 eV on a centre and 1 point on a share nine times in ten, but another choice of orbitals often changes a share by 10 to 60% of itself, and typically moves a centre by 0.1 eV, or by 0.3 for an early metal's d and 0.7 for a metal's p."}, "notes": ["Our DFT code projects the states on free atoms' orbitals, made orthogonal by Löwdin's method, and our own script averages over energy, so counts and shares are approximate.", "A shell's centre is the mean energy of the middle 80% of its filled states, over all its element's atoms, and its marks are the means around their 10% and 90% points. Its count includes its share of the bonds, so a formally empty shell has one too.", "Energies are from the Fermi level, and states are counted down to −12 eV, or −17 for Ti 3d, Ga 4s and Ga 4p. A shell may have gaps between its marks, so its centre is a mean and needn't be a level. Weight in a distant band can pull a mark far out, and the centre too.", "Densities of states are of both spins, and are converged to about 5%, except beside narrow peaks and in dips. Those at the Fermi level are averaged over about 0.1 eV, so beside a steep edge they take in its tail.", "The rest of the states lies in shells that aren't named, such as most elements' outer s, or in no orbital, as between the atoms. Most metals' empty p shells aren't projected on, so their neighbours' counts and shares take in part of that weight.", "The remaining notes are on the crystal's structure and ground state.", "r²SCAN can give a metal moments that are too large, or that the real one lacks, and can choose the wrong order."], "caution": "The crystal's structure or ground state is in some doubt; see the notes after the results.", "structure": {"cell": {"a": 3.171, "c": 8.688}, "sites": [["Ti", "2a", 0, 0, 0], ["Ru", "2a", 0, 0, 0.3421], ["Ga", "2a", 0, 0, 0.6782]], "relaxed_in": "r²SCAN", "starting_structure": "a calculated one from the Alexandria database"}, "values": {"filled_shells": {"Ti 3d": {"electrons_per_atom": 2.8, "centre_eV": -2.31, "lower_mark_eV": -5.0, "upper_mark_eV": -0.3}, "Ru 4d": {"electrons_per_atom": 7.4, "centre_eV": -2.89, "lower_mark_eV": -4.8, "upper_mark_eV": -1.3}, "Ga 4s": {"electrons_per_atom": 1.1, "centre_eV": -7.55, "lower_mark_eV": -9.4, "upper_mark_eV": -3.5}, "Ga 4p": {"electrons_per_atom": 2.3, "centre_eV": -3.63, "lower_mark_eV": -6.9, "upper_mark_eV": -1.3}}, "states_at_the_fermi_level_per_eV_per_atom": 0.33, "mean_states_per_eV_per_atom_in_ranges_from_the_fermi_level": {"−1.5 to 0 eV": 0.49, "−0.3 to 0 eV": 0.58, "0 to 0.3 eV": 0.42, "0 to 1.5 eV": 0.8}, "shares_at_the_fermi_level_percent": {"Ti 3d": 62, "Ru 4d": 24, "Ga 4p": 8, "Ga 4s": 1, "the rest": 5}, "states_at_the_fermi_level_per_eV_per_atom_of_its_element": {"Ti 3d": 0.62, "Ru 4d": 0.24, "Ga 4s": 0.01, "Ga 4p": 0.081}}, "ground_state": {"method": "r²SCAN", "program": "our DFT code", "energy_above_hull_meV_per_atom": 75, "magnetic_order": "antiferromagnetic", "kind_of_order_is_decided_in_this_method": false}, "notes_on_the_results": {"notes": ["Within 1.5 eV of the Fermi level the density of states, per eV and atom and averaged over about 0.1 eV, is highest (1.24) at the upper end of that range. Unaveraged, it is under 0.002, as in a gap or a very light band, from about −0.77 to −0.47 eV.", "The remaining notes are on the crystal's structure and ground state.", "The magnetic order is undecided, since the lowest states are too close to rank with confidence."]}, "run_times": {"this_property": ["Our DFT code, r²SCAN single point with density of states (6 atoms, 484 k-points, 3,528-point k-mesh for the density of states, spin-polarised): 25 s on 16 vCPUs (Intel Xeon)."]}}